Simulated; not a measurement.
{"formula": "Ce2YbPdPt2Sn3", "space_group": "Amm2", "property": "relaxed structure and formation energy", "method": {"name": "r²SCAN", "program": "our DFT code", "known_error": "On alloys and other crystals with few anions or none in our tests, it missed measured formation enthalpies by 0.05 eV per atom and volumes by 1.5% on average. Its competing phases and elements may have used any of our builds. Put on one zero, their energies agreed within 0.13 meV per atom in nine of ten, but about one magnetic run in fifty ended in another state."}, "notes": ["A learned potential took the relaxation's first steps, and DFT finished it. No distortion of lower symmetry was looked for, except any that an order of spins or orbitals brings, so the crystal may be unstable against one.", "The values with spin–orbit coupling rest on a further run, with no atom moved and the spins started along c. All the others leave it out. In our tests on six compounds, our DFT code and VASP differed by 0.01 eV per atom on average in the coupling's effect on the formation energy.", "The hull is built from a list of measured and predicted phases of these elements, in the same method. Most of those were relaxed by a learned potential and then loosely by DFT, which in a few left the potential's cell as it was.", "In our tests the cohesive energies of 22 transition metals missed by 0.4 eV per atom on average, and a compound carries its elements' errors in proportion.", "The states at the Fermi level are averaged over about 0.1 eV.", "A label such as Sn1 counts that element's sites, in the structure's order.", "Our list of phases has no other structure of this formula, so none was compared.", "r²SCAN can give a metal moments that are too large, or that the real one lacks, and can choose the wrong order.", "The moment on Ce is the spin alone, without the orbital moment, which opposes the spin and is usually larger."], "caution": "Some of these results are doubtful; see the notes after them.", "structure": {"cell": {"a": 4.129, "b": 13.077, "c": 7.546}, "sites": [["Ce", "4d", 0, 0.2084, 0], ["Yb", "2a", 0, 0, 0.3792], ["Pd", "2a", 0, 0, 0.7913], ["Pt", "4e", 0.5, 0.1675, 0.2888], ["Sn", "2b", 0.5, 0, 0.0476], ["Sn", "4e", 0.5, 0.1231, 0.662]], "relaxed_in": "r²SCAN", "before_relaxation": {"source": "a calculated one from the Open Quantum Materials Database", "space_group": "Amm2", "cell": {"a": 4.178, "b": 13.259, "c": 7.619}, "sites": [["Ce", "4d", 0, 0.2074, 0], ["Yb", "2a", 0, 0, 0.3811], ["Pd", "2a", 0, 0, 0.7893], ["Pt", "4e", 0.5, 0.1636, 0.292], ["Sn", "2b", 0.5, 0, 0.0483], ["Sn", "4e", 0.5, 0.123, 0.6617]]}}, "values": {"formation_energy_eV_per_atom": -1.047, "energy_above_hull_meV_per_atom": 0, "cohesive_energy_eV_per_atom": 4.96, "band_gap_eV": 0.0, "states_at_fermi_level_per_eV_per_atom": 1.06, "unenhanced_sommerfeld_coefficient_mJ_per_K2_per_mol_of_atoms": 2.5, "density_g_per_cm3": 10.65, "volume_Å3_per_atom": 22.63, "magnetic_order": "antiferromagnetic", "kind_of_order_is_decided_in_this_method": false, "net_moment_μB_per_formula_unit": 0.0, "formation_energy_with_spin_orbit_eV_per_atom": -1.035, "band_gap_with_spin_orbit_eV": 0.0, "states_at_fermi_level_with_spin_orbit_per_eV_per_atom": 1.55, "dimensions_of_bonding": 3, "is_polar": true, "nearest_neighbours_Å": {"Pd–Sn": 2.79, "Pt–Sn": 2.85, "Ce–Pt": 3.05, "Yb–Pt": 3.09}, "neighbours": {"Ce": "4 Pt (2 at 3.05 and 2 at 3.07 Å), 1 Pd at 3.15 Å, 6 Sn (2 at 3.26, 2 at 3.44 and 2 at 3.47 Å), 2 Yb at 3.92 and 3.95 Å and 2 Ce at 3.93 Å", "Yb": "4 Pt at 3.09 Å, 1 Pd at 3.11 Å and 6 Sn (2 at 3.24 and 4 at 3.38 Å)", "Pd": "6 Sn (4 at 2.79 and 2 at 2.83 Å), 1 Yb at 3.11 Å and 2 Ce at 3.15 Å", "Pt": "3 Sn (1 at 2.85, 1 at 2.87 and 1 at 2.90 Å), 4 Ce (2 at 3.05 and 2 at 3.07 Å) and 2 Yb at 3.09 Å", "Sn1": "2 Pd at 2.83 Å, 2 Pt at 2.85 Å, 2 Yb at 3.24 Å, 2 Sn at 3.33 Å and 4 Ce at 3.44 Å", "Sn2": "2 Pd at 2.79 Å, 2 Pt at 2.87 and 2.90 Å, 2 Sn at 3.22 and 3.33 Å, 4 Ce (2 at 3.26 and 2 at 3.47 Å) and 2 Yb at 3.38 Å"}, "lowest_mixture_of_other_formulas": [{"formula": "Ce3PdPt2Sn3", "space_group": "P-62m", "share_of_atoms": 0.667, "formation_energy_eV_per_atom": -1.064, "structure_is_from": "OQMD"}, {"formula": "YbPtSn", "space_group": "Pnma", "share_of_atoms": 0.222, "formation_energy_eV_per_atom": -1.069, "structure_is_by_analogy": true}, {"formula": "YbPdSn", "space_group": "Pnma", "share_of_atoms": 0.111, "formation_energy_eV_per_atom": -0.894, "structure_is_from": "the Materials Project"}], "energy_above_that_mixture_meV_per_atom": -1}, "notes_on_the_results": {"notes": ["The formation energy is relative to fcc Ce, fcc Yb, fcc Pd (ferromagnetic in r²SCAN, unlike the real metal; the moments lower that metal by about 10 meV per Pd atom), fcc Pt and grey Sn.", "r²SCAN leaves the 4f electron of trivalent Ce at the Fermi level, which can make an insulator a metal. A partly filled 4f shell has several states in r²SCAN, and a calculation can end in one that is up to 0.1 eV per atom above the lowest. r²SCAN binds trivalent Yb too weakly, by about 0.6 eV for each Yb atom beyond its usual error, and divalent YbCl₂ by 0.4, in our tests against measurement. It also puts Yb's filled 4f levels too high, which narrows the gap of a compound of divalent Yb or closes it. r²SCAN puts grey tin, the reference for Sn, about 0.1 eV per atom too far below white tin, the metal (against the real difference in Mehl et al., arXiv:2010.07168). So a metal's formation energy can be about 0.1 eV too high for each Sn atom, as our fit to measured intermetallics also finds, with a wide scatter. That changes its energy above the hull only where elemental Sn is a competing phase.", "The magnetic order is undecided, since the lowest states are too close to rank with confidence.", "Spin–orbit coupling's change in the states at the Fermi level is so large that it may come from a sharp peak in the density of states, and is then unreliable."]}, "run_times": {"relaxation_and_ground_state": ["The learned potential PET-MAD, first guess at the structure, which DFT may not use (9 atoms): 14 s on 4 vCPUs (AMD EPYC).", "Our DFT code, r²SCAN single point, 2 runs (9 atoms): 25 s (168 k-points, light settings) and 65 s (54 k-points, spin-polarised) on 4 vCPUs (Intel Xeon).", "Our DFT code, r²SCAN single point, 7 runs (spin-polarised): from 28 s (9 atoms, 168 k-points, light settings) to 2.8 min (18 atoms, 240 k-points) on 16 vCPUs (Intel Xeon), summing to 8.5 min.", "Our DFT code, r²SCAN relaxation, with its SCF unconverged, 2 runs (9 atoms, 180 k-points, spin-polarised): 6.4 to 11 min each on 16 vCPUs (Intel Xeon).", "Our DFT code, r²SCAN relaxation, 3 runs (spin-polarised): from 14 min (9 atoms, 180 k-points, 4 steps) to 20 min (18 atoms, 135 k-points, 4 steps) on 16 vCPUs (Intel Xeon), summing to 52 min.", "Our DFT code, r²SCAN relaxation (18 atoms, 120 k-points, spin-polarised, 4 steps): 29 min on 32 vCPUs (Intel Xeon).", "Our DFT code, r²SCAN single point, 4 runs (9 atoms, spin-polarised, light settings): from 5.4 min (192 k-points) to 13 min (150 k-points) on 4 vCPUs (Intel Xeon), summing to 38 min.", "Our DFT code, r²SCAN single point, 14 runs (spin-polarised): from 96 s (18 atoms, 84 k-points, light settings) to 60 min (18 atoms, 240 k-points) on 16 vCPUs, summing to 4.6 h.", "Our DFT code, r²SCAN single point (18 atoms, 240 k-points, spin-polarised): 31 min on 32 vCPUs (Intel Xeon).", "Our DFT code, r²SCAN single point, with its SCF unconverged, 2 runs (18 atoms, spin-polarised): 4.0 min (96 k-points, light settings) and 21 min (240 k-points) on 16 vCPUs (Intel Xeon).", "Our DFT code, r²SCAN relaxation, 2 runs (18 atoms, spin-polarised, 4 steps): 2.7 min (135 k-points) and 4.1 min (120 k-points) on 16 vCPUs (Intel Xeon).", "Our DFT code, r²SCAN single point with band energies (18 atoms, 240 k-points, bands at 185 k-points, spin-polarised): 2.2 min on 16 vCPUs (AMD EPYC).", "Our DFT code, r²SCAN single point with density of states (18 atoms, 48 k-points, 384-point k-mesh for the density of states, spin-polarised): 59 s on 16 vCPUs (AMD EPYC).", "Our DFT code, r²SCAN+SOC single point with density of states (18 atoms, 48 k-points, 384-point k-mesh for the density of states): 1.7 min on 16 vCPUs (AMD EPYC).", "Together these used 139 vCPU-hours."]}}